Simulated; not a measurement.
{"formula": "La4Fe", "space_group": "Fdd2", "property": "magnetic ground state among collinear orders", "method": {"name": "r²SCAN", "program": "dft", "known_error": "On metals of V to Ni other than oxides and halides in our tests, it told rightly whether a magnet has a net moment or is an antiferromagnet in 82 of 96, made strong magnets' net moments 14% too large on average, and gave moments to 13 of 22 that have no magnetic order. Its competing phases and elements may have used any of our builds. Put on one zero, their energies agreed within 0.13 meV per atom in nine of ten, but about one magnetic run in fifty ended in another state."}, "notes": ["The moments are spins alone, and a site's is that within a sphere whose radius is about 0.4 of its atom's shortest bond.", "A label such as La1 counts that element's sites, in the structure's order.", "The polarisation is averaged over about 0.1 eV.", "Moments that are too large can reverse the polarisation's sign, as they do in iron.", "r²SCAN puts the magnetic metals Cr, Fe and Co too low in energy beside many of their compounds, so one that has been made can seem unstable, most of all where that element is among its competing phases.", "In our tests r²SCAN made most magnetic metals' net moments too large, a few by over half. A weak moment can be several times too large, and even a large one may not be real."], "caution": "Some of these results are doubtful; see the notes after them.", "values": {"magnetic_order": "ferromagnetic", "kind_of_order_is_decided_in_this_method": true, "net_moment_μB_per_formula_unit": 0.24, "magnetisation_T": 0.016, "site_moments_μB": {"La1": 0.05, "Fe": -0.12}, "spin_polarisation_at_fermi_level_percent": 26, "list_of_orders": [{"order": "parallel spins", "energy_meV_per_magnetic_atom": 0}, {"order": "no moments", "energy_meV_per_magnetic_atom": 8.4}]}, "structure": {"cell": {"a": 13.012, "b": 13.633, "c": 7.788}, "sites": [["La", "16b", 0.103, 0.0784, 0], ["La", "16b", 0.1143, 0.0771, 0.5151], ["Fe", "8a", 0, 0, 0.6948]], "relaxed_in": "r²SCAN", "starting_structure": "a calculated one from the Alexandria database"}, "ground_state": {"method": "r²SCAN", "program": "dft", "energy_above_hull_meV_per_atom": 147}, "notes_on_the_results": {"notes": ["By their coarse meshes of k-points, the list's energies can be several meV off.", "DFT often gives a metal weak moments that the real one lacks, so this one's may not be real.", "This is the lowest state found from 16 collinear starts. The list's distances and energies, per Fe, are from rougher runs with fewer k-points, on the structure relaxed from parallel spins. With the full k-points, and relaxed only where that promised a gain, the best other state lies 6.0 meV per Fe higher."]}}